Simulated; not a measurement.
{"formula": "Ca3P2", "space_group": "Ia-3", "property": "refractive index and optical absorption", "method": {"name": "r²SCAN+rVV10 by independent particles, moved to HSE06's gap, without excitons, local fields, phonons or spin–orbit coupling", "program": "dft", "known_error": "In our tests on 54 crystals with direct gaps over 1.2 eV, it missed the refractive index measured below the gap by 3% on average, while Abbe numbers were about a quarter too high, and absorption near the edge was often only half the measured."}, "notes": ["The onsets share the error of HSE06's gap. In our tests on 150 semiconductors to which it gave 1 to 4 eV, HSE06 missed the measured gap by 0.3 eV on average, and was up to about 1 eV too narrow in ionic ones.", "The remaining notes are on the crystal's structure and ground state.", "The gap in r²SCAN+rVV10 is typically 20 to 30% too narrow, by our tests."], "caution": "Some of these results are doubtful; see the notes after them.", "structure": {"cell": {"a": 13.36}, "sites": [["Ca", "48e", 0.0977, 0.1384, 0.632], ["P", "8a", 0, 0, 0], ["P", "24d", 0.2846, 0, 0.25]], "relaxed_in": "r²SCAN+rVV10", "starting_structure": "a guess, made by putting other elements into another crystal's structure, and relaxing or resizing it with learned potentials"}, "values": {"refractive_index_at_long_wavelengths": 2.4, "electronic_permittivity": 5.75, "refractive_index_at_589_nm": 2.69, "abbe_number": null, "onset_of_direct_absorption_at_1_per_μm_eV": 2.69, "onset_above_band_gap_eV": 0.1, "onset_of_direct_absorption_at_10_per_μm_eV": 2.9, "direct_absorption_at_589_nm_per_μm": 0, "efficiency_of_an_ideal_solar_cell_0.5_μm_thick_by_direct_absorption_percent": 8.8}, "ground_state": {"method": "r²SCAN+rVV10", "program": "dft", "energy_above_hull_meV_per_atom": 29, "magnetic_order": "none"}, "notes_on_the_results": {"notes": ["Every transition is moved up by 0.41 eV, which makes the least direct gap 2.60 eV, as in HSE06. That is also its band gap, to within 0.02 eV.", "The transition across r²SCAN+rVV10's least direct gap, at Γ, is weak: its Kane energy 2|p|²/m is 0.10 eV, as a mean over polarisations. Several states lie at each end, and the Kane energy is summed over those at one end. The first transition at that point whose mean Kane energy is 1 eV or more lies 0.16 eV higher.", "Up to 10 eV, the mean ε₂, smoothed by 0.1 eV, has peaks of 9.5 at 3.7 eV, 8.8 at 4.4 eV and 7.4 at 6.2 eV.", "The index rises by 0.3485 from 656 to 486 nm, for an Abbe number of 4.9, which doesn't count, since the crystal absorbs at or near those wavelengths.", "Sunlight (AM1.5G) offers 5.1 mA/cm² above the band gap of 2.59 eV, of which a film 500 nm thick on a mirror, with no reflection at its front, absorbs 4.2. With only the radiative loss of a perfect absorber with that gap, a film's efficiency would be 8.8%.", "The remaining notes are on the crystal's structure and ground state.", "The crystal lies 29 meV per atom above another structure of this formula, one from OQMD in space group C2/m."]}, "run_times": {"this_property": ["HSE06 single point with band energies (40 atoms, 2×2×2 k-mesh, bands at 1 k-point): 22 s on 32 vCPUs (Intel Xeon).", "r²SCAN+rVV10 single point with independent-particle optics (40 atoms, 3×3×3 k-mesh, 488 bands, k·p interpolation between the k-points): 1.7 min on 16 vCPUs (Intel Xeon).", "r²SCAN+rVV10 single point with independent-particle optics (40 atoms, 3×3×3 k-mesh, 1 k-point for the optics, 194 empty bands): 25 s on 16 vCPUs (AMD EPYC).", "Together these used 46 vCPU-minutes."]}}